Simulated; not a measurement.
{"formula": "CoGaTeO6", "space_group": "C2/c", "property": "band gap and magnetic moments under pressure", "method": {"name": "r²SCAN+U (U = 2.3 eV on Co), from cells of slightly less and more volume with the shape and atoms relaxed, at 0 K", "program": "dft", "known_error": "In our tests of r²SCAN on nine mostly stiff crystals without moments, the gap's dE/d ln V was on average 1.0 eV from the measured one and its dE/dP 7 meV per GPa, though a soft crystal's error per GPa can be many times that, and those tests say nothing of a magnet's slopes."}, "notes": ["The slopes leave out spin–orbit coupling, which can change them.", "The remaining notes are on the crystal's structure and ground state.", "The crystal's structure is within 0.1 Å of space group P-31c.", "In our tests on oxides, the gap in r²SCAN with a U missed measured ones by 0.5 eV on average, and was about as often too wide as too narrow.", "r²SCAN+U can choose the wrong magnetic order, or give one to a crystal that really has none.", "With a U, an order of the d orbitals can distort a crystal far more than it really does."], "caution": "Some of these results are doubtful; see the notes after them.", "values": {"gap_slope_with_pressure_meV_per_GPa": 14.9, "gap_slope_with_log_volume_eV": -2.67, "least_direct_gap_slope_with_log_volume_eV": -2.67, "log_moment_slope_with_log_volume": -0.03, "hydrostatic_bulk_modulus_GPa": 179}, "structure": {"cell": {"a": 4.971, "b": 8.689, "c": 8.707, "beta": 90.25}, "sites": [["Co", "4a", 0, 0, 0], ["Ga", "4e", 0, 0.3334, 0.25], ["Te", "4e", 0, 0.6663, 0.25], ["O", "8f", 0.1596, 0.4971, 0.8708], ["O", "8f", 0.1657, 0.1729, 0.8703], ["O", "8f", 0.1767, 0.1696, 0.3702]], "relaxed_in": "r²SCAN+U (U = 2.3 eV on Co)", "starting_structure": "a calculated one from the Alexandria database"}, "ground_state": {"method": "r²SCAN+U", "program": "dft", "energy_above_hull_meV_per_atom": 108, "band_gap_eV": 1.09, "band_gap_with_spin_orbit_eV": 1.09, "magnetic_order": "antiferromagnetic", "kind_of_order_is_decided_in_this_method": false}, "notes_on_the_results": {"notes": ["With 2% less and more volume (steps of 0.02 in ln V), and the shape and atoms relaxed, in the same magnetic order, the pressure changes by +3.77 and −3.40 GPa, which is a bulk modulus of 179 GPa. Each 1% of volume changes a by 0.22%, b by 0.27% and c by 0.52%, and the angles too.", "The r²SCAN+U gap changes by +50 meV when squeezed and by −57 meV when stretched, so dE/d ln V is −2.67 eV and dE/dP is 14.9 meV per GPa.", "The gap stays direct, so the least direct gap has nearly the same slope.", "The integral of the spin density's size, which is 0.43 μB per atom, changes by +0.05% when squeezed and by −0.07% when stretched, so d ln m/d ln V is −0.03.", "Its elastic constants didn't settle whether the structure is mechanically stable, and these results are for it with its symmetry kept.", "The remaining notes are on the crystal's structure and ground state.", "The crystal's relaxation began in space group P-31c with 18 atoms in the primitive cell, and didn't keep that symmetry.", "Another structure of this formula, one built by analogy with a form of GaCrTeO₆, in space group P4_2nm, lies 107 meV per atom below the crystal."]}, "run_times": {"this_property": ["r²SCAN+U relaxation in a fixed cell, 9 runs (18 atoms, 245 k-points, spin-polarised): from 35 s (1 step) to 5.8 min (5 steps) on 16 vCPUs, summing to 25 min.", "r²SCAN+U single point with band energies, 3 runs (18 atoms, 245 k-points, spin-polarised): from 46 s to 85 s (both of those: bands at 74 k-points) on 16 vCPUs (Intel Xeon), summing to 3.0 min.", "Together these used 7.5 vCPU-hours."]}}